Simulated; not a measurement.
{"film": "amorphous Ga–Zn oxide (Ga:Zn = 5:1)", "defect": "two H in an oxygen vacancy", "method": "Plane-wave PAW DFT in VASP 6.6.1, with the potentials In_d, Ga_d_GW, Zn, O and H, at 450 eV, in a periodic amorphous cell of about 72 metal atoms, made self-consistent at the one k-point (¼, ¼, ¼). Each run begins with a rough one in PBEsol, which in a charged cell gives a BRMIX warning, as it starts from neutral atoms. Every run is a single point at a structure that r²SCAN relaxed in our DFT code, in a cell that a learned potential had quenched. A defect's structure is a minimum from a search about one site. It needn't be the lowest there, nor its charge the stable one. The cell has one defect for about 100 O, and a uniform background cancels any charge. Its O are matched to the perfect film's by the least movement, which also names any vacant site, and a distance from the defect is from the nearest of that site and its H. r²SCAN and LAK are meta-GGAs, and HSE06 is a screened hybrid. A shift is a core electron's binding energy, as XPS sees it, less its element's mean in the perfect cell. An initial-state shift has no hole, and is that of the depth of r²SCAN's 1s level, for the metals too. A shift with the hole comes from the cost in total energy of taking an electron from one atom's O 1s, In 3d, Ga 2p or Zn 2p shell and out of the cell, while the valence electrons relax, without spin, and the atoms and the other core electrons are held. That cost less the 1s level's depth is set against its mean over eight O, or two atoms of that metal, drawn at random from the perfect cell, and the difference is added to the initial-state shift. A defect's cell is aligned with the perfect one on the levels of the half of the atoms that lie furthest from the defect. The atoms described are any hydroxyl's O, the nearest metal to any H on metal and, where electrons are trapped, the nearby metal or pair of metals whose spheres gain most s electrons in r²SCAN. Beside an H, those must also match the metals that hold the electrons in our DFT code. If that leaves no O or no metal, the most changed one is added, which is that within 4 Å whose 1s level the defect moves most, up or down. In, Ga and Zn count as bonded to O within 2.65, 2.35 and 2.5 Å, and to H within 2.45, 2.2 and 2.25, and H to O within 1.3.", "film's_making": "The film is modelled by 8 cubic, periodic and stoichiometric cells of 174 atoms, with no surface and no hydrogen of their own. A learned potential cooled each from a melt, at 10 K/ps from 1,900 to 700 K, at no pressure. r²SCAN relaxed the cells to zero pressure, though a cube keeps a shear stress of about 1 GPa, and aged them: it put a vacancy (neutral, and +2) or a proton at each O, or a hydride beside each metal atom, relaxed, undid that and relaxed again, and kept any form that was over 0.04 eV lower with no O–O or metal–metal bond. A wider search can still find lower ones. A sputtered or ALD film isn't made so, and its structure may differ.", "known_errors": "An initial-state shift can have the wrong sign beside a defect: in our first 450 or so defects, r²SCAN's hole added 0.4 to 1.0 eV at a hydroxyl, and took 0.3 to 1.0 eV from a metal with trapped electrons, 0.2 ± 0.1 from a hydride's metal and 0.1 ± 0.2 from an O beside a vacancy. Beside a charged defect that was alone, with no free carriers, the shifts would be roughly 0.2 eV higher for each positive charge and lower for each negative one, which can be 100% of them, and that isn't added. The few drawn atoms leave the zero of the shifts with a hole unsure by about 0.04 eV, or 8% of a shift of 0.5 eV. In five defects' cells, a cutoff of 600 eV or four k-points moved r²SCAN's shifts by at most 0.01 eV, or 2% of their mean size. Between gases, such shifts were within about 5% of those of PySCF with all electrons, though each metal had only two or three gases. No larger cell was tried, and no second code has repeated a film.", "lab_check": "Against hydroxyls' measured O 1s shifts in eight crystalline hydroxides and oxyhydroxides, r²SCAN's were 14% (0.16 eV) off on average, mostly too small, which passes our bar of 25%. LAK's and HSE06's were 12% off. In amorphous InGaZnO₄, ZnGa₂O₄ and ZnAl₂O₄, seven separations of O 1s from a metal's line, less the same in that metal's own oxide, were 92% (0.23 eV) off in r²SCAN, which misses that bar, though the sources themselves scatter by 0.1 to 0.3 eV. The shifts of metal–metal bonds in GaSe and InSe had the right sign and were 33% too small, but are too few for a test. No shift at a vacancy or a hydride was checked.", "series": "XPS shifts: pairs of H in oxygen vacancies in amorphous Ga–Zn oxide (Ga:Zn = 5:1)", "cell": {"name": "cell 2, site 108", "atoms_with_no_defect": "Ga60 Zn12 O102", "side_Å": 12.89, "film's_density_g/cm³": 5.2}, "charge": "+2", "hydrogen_is": "one H on metal and a hydroxyl", "metals_about_the_vacant_site_in_the_perfect_film": "Ga3", "atoms_within_4_Å_of_the_defect_or_described_below,_by_their_numbers_in_this_cell,_xyz_in_Å": "the vacant site: 0.20 -0.25 0.51; H 173: 0.00 0.00 0.00; H 174: 0.21 2.24 -2.20; O 127: -0.61 2.71 -2.46; Ga 47: -1.52 0.27 0.21; Ga 8: 1.69 0.72 -0.13; O 153: 1.69 0.84 -1.91; O 157: 2.16 -0.39 1.19; Ga 20: 0.94 -0.76 2.54; Ga 4: -1.69 3.35 -1.07; Ga 46: -0.24 3.96 -3.97; O 144: 0.46 2.43 -4.75; Zn 61: -0.67 1.01 -4.31; O 117: -0.80 -1.58 2.64; O 104: 1.44 -1.98 -1.33; O 125: -2.62 -0.80 -0.81; O 88: -2.24 0.50 1.86; O 137: -0.58 -0.46 -3.04; O 74: -2.30 1.85 -0.22; O 85: 1.84 2.32 0.70; Ga 27: 1.20 -0.86 -2.69; Zn 65: 3.17 1.50 -2.93; O 82: -0.65 4.23 0.09; O 119: 1.07 0.93 3.30; Ga 41: -1.92 -1.52 -2.38; O 103: -0.29 5.59 -3.01; Zn 71: 1.17 4.15 0.65; O 123: 1.57 -2.30 3.31; Ga 51: 2.30 2.13 2.50; Ga 35: -2.51 -0.85 3.06; O 140: 3.84 3.25 -2.07; O 165: -1.94 4.38 -4.60; O 113: -3.18 4.06 -1.77; O 93: 3.19 2.57 -4.68; O 107: 0.69 -3.98 1.50; Ga 42: 3.01 -2.71 -0.82", "atoms": [{"line": "O 1s of atom 127", "is": "a hydroxyl's O", "neighbours_(and_how_many_O_each_metal_has)": "Ga at 1.88 Å (4 O), Ga at 1.99 Å (5 O); H at 0.974 Å", "from_the_defect_Å": 0.97, "in_the_perfect_film": "Ga at 1.81 Å (4 O), Ga at 1.88 Å (5 O), Zn at 2.01 Å (4 O)", "moved_from_there_Å": 0.21, "initial-state_shift_in_r²SCAN_eV": 1.05, "of_which_the_change_from_the_perfect_film_eV": 1.74, "shift_with_the_hole_eV": {"r²SCAN": 1.66, "LAK": 1.77, "HSE06": 1.69}}, {"line": "Ga 2p of atom 47", "is": "the nearest metal to an H on metal", "neighbours": "O at 1.81, 1.82 and 1.84 Å; H at 1.56 Å; nearest metal Ga at 2.81 Å", "from_the_defect_Å": 1.56, "in_the_perfect_film": "O at 1.79, 1.82, 1.83 and 1.83 Å; nearest metal Ga at 2.77 Å", "moved_from_there_Å": 0.16, "initial-state_shift_in_r²SCAN_eV": 0.63, "of_which_the_change_from_the_perfect_film_eV": 0.64, "shift_with_the_hole_eV": {"r²SCAN": 0.46, "LAK": 0.43, "HSE06": 0.48}}], "other_atoms_within_4_Å": {"columns": "the atom (and its neighbours), its distance from the defect in Å, its initial-state shift in r²SCAN, and the change in that from the perfect film, in eV", "rows": ["Ga 8 (3 O and 1 H, was 4 O) 1.84 0.95 0.78", "O 153 (Ga2Zn) 2.06 1.00 0.65", "O 157 (Ga2Zn, was Ga3Zn) 2.08 0.33 0.43", "Ga 20 (4 O, was 5 O) 2.22 0.74 0.22", "Ga 4 (4 O) 2.47 -0.54 0.41", "Ga 46 (5 O) 2.50 -0.37 0.48", "O 144 (Ga2Zn) 2.57 -0.69 0.55", "Zn 61 (4 O) 2.60 0.49 0.55", "O 117 (Ga3) 2.71 0.89 0.47", "O 104 (Ga2) 2.78 -0.45 0.47", "O 125 (Ga3) 2.85 0.83 0.24", "O 88 (Ga3) 2.89 0.29 0.27", "O 137 (Ga2Zn) 2.94 0.72 0.54", "O 74 (Ga3) 2.96 -0.13 0.17", "O 85 (Ga2Zn) 3.04 0.47 0.37", "Ga 27 (4 O) 3.07 0.01 0.44", "Zn 65 (4 O) 3.14 0.54 0.23", "O 82 (GaZn2) 3.15 -0.76 0.14", "O 119 (Ga3) 3.15 0.67 0.18", "Ga 41 (4 O) 3.42 0.45 0.17", "O 103 (Ga3) 3.48 -0.29 0.21", "Zn 71 (4 O) 3.56 0.23 0.37", "O 123 (Ga4, was Ga3) 3.73 0.20 -0.02", "Ga 51 (4 O) 3.75 0.51 0.17", "Ga 35 (4 O) 3.77 0.17 0.02", "O 140 (Ga2Zn) 3.77 0.23 0.05", "O 165 (Ga3) 3.87 0.01 0.28", "O 113 (Ga3) 3.87 -0.33 0.24", "O 93 (Ga2Zn2) 3.89 0.34 -0.01", "O 107 (Ga3) 3.90 0.26 0.05", "Ga 42 (4 O) 3.97 -0.37 0.24"]}, "initial-state_shifts_in_r²SCAN_of_the_cell's_100_O_other_than_a_hydroxyl's": {"mean_change_from_the_perfect_film_of_the_19_within_4_Å_eV": 0.28, "greatest_eV": {"here": 1.0, "at_the_same_sites_in_the_perfect_film": 0.69}, "number_over_+0.8_eV": {"here": 4, "at_the_same_sites_in_the_perfect_film": 0}}, "rough_addition_to_the_shifts_beside_the_defect_if_it_were_alone,_with_no_background_or_free_carriers,_as_a_point_charge_in_the_film's_calculated_static_permittivity_eV": 0.48, "mean_seconds_for_one_hole_on_16_vCPUs,_with_the_last_two_starting_from_r²SCAN's_orbitals": {"the start in PBEsol": 262, "r²SCAN": 280, "LAK": 308, "HSE06": 2929}, "run_times": ["r²SCAN ground state, with core levels and field gradients, in VASP, 2 runs (174 to 175 atoms): 493 to 790 s each on 16 vCPUs (AMD EPYC, Intel Xeon).", "single points with a core hole in r²SCAN, then LAK, then HSE06, in VASP, 2 runs (175 atoms): 3,214 to 4,348 s each on 16 vCPUs (Intel Xeon).", "LAK ground state, with core levels and field gradients, in VASP (175 atoms): 923 s on 16 vCPUs (AMD EPYC).", "HSE06 ground state, with core levels and field gradients, in VASP (175 atoms): 4,312 s on 16 vCPUs (Intel Xeon)."]}